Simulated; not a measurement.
{"material": "amorphous SiO₂/largely crystalline HfO₂ with an oxide layer of 75% Ge and 25% Mg", "family": "dipole layers between amorphous silica and largely crystalline hafnia", "design": {"dopant": "Mg", "codopant": "Ge", "share": 75}, "added_cations_1e14_per_cm2": {"Ge": 5.44, "Mg": 1.81}, "method": "Learned potentials made this structure. NEP89 quenched the two films, and PET-MAD relaxed them, and then, with every mass set to 25 u, melted the middle of the stack at 5000 K, held it at 3200 K for 4.5 ps, cooled it to 1400 K in 9 ps and then to 100 K, and relaxed it. r²SCAN at 500 eV (PAW, Γ point, dipole correction) then relaxed it for up to 12 steps, towards 0.12 eV/Å. Atoms tagged 0 stayed where the potentials put them, and those tagged 2 moved as one body. The undoped stacks' and crystalline oxides' values were calculated beforehand in the DFT code, with the same PAW files. A threshold shift is the vacuum step of a blank, which is the same stack with a layer of HfO₂, less this stack's.", "check_against_measurements": "This method missed its check: for six elements, differences between mean shifts were 0.32 V off, where 0.25 was allowed and predicting no change gives 0.44. That supports a large change's direction, and not its size. The other quantities are unchecked. No measured shift was compared for Ge.", "limits": "There is no silicon channel, gate metal or fixed charge, and the layer was put at the interface by hand. The potentials have no explicit long-range electrostatics. PET-MAD's energies favour large dipoles more than r²SCAN's do, so it probably exaggerates differences between layers. The slab's free faces can set its gap. The melt's height is fixed by an assumed volume for each oxide, which the added thickness mostly repeats.", "note": "This is one small glass. Its step scatters from glass to glass by 0.6 to 1.2 V, depending on the layer, so only the mean of many is a prediction. A state's shares are as the DFT code divides it among the atoms, and another division would give other shares.", "zero_of_the_shifts": "The blank only adds HfO₂ to HfO₂, which should shift nothing, yet its vacuum step lies 0.26 ± 0.05 V from that of the stack with no layer, for an unknown cause. So the zero of these shifts is unsure by about that much, and those from the blank were mostly more negative than the measured ones. This layer's mean shift is negative from the blank and positive from the stack with no layer, so the calculation doesn't show which way it moves a threshold.", "threshold_shift_of_all_cells_V": {"mean": -0.193, "standard_error": 0.07, "cells": 127, "mean_from_the_stack_with_no_layer": 0.063}, "r2SCAN": {"vacuum_step_hafnia_less_silica_eV": -2.617, "slab_gap_eV": 2.8, "highest_filled_state_shares": {"O": 0.96, "Si": 0.04, "Hf": 0.0, "Mg": 0.0, "Ge": 0.0}, "lowest_empty_state_shares": {"O": 0.48, "Si": 0.0, "Hf": 0.31, "Mg": 0.01, "Ge": 0.2}, "threshold_shift_V": 0.69, "largest_force_left_eV_per_angstrom": 0.081, "dopants": {"Ge": {"effective_coordination_number": 4.22, "oxygen_bond_angstrom": 1.783, "share_of_its_oxygens_on_Si": 0.18, "share_of_its_oxygens_on_Hf": 0.68}, "Mg": {"effective_coordination_number": 4.45, "oxygen_bond_angstrom": 2.076, "share_of_its_oxygens_on_Si": 0.36, "share_of_its_oxygens_on_Hf": 0.55}}, "Si_O_Si_bridges": 45, "oxygens_on_one_Si": 7, "O_O_bonds": 0}, "structure_from_the_learned_potentials": {"cell_angstrom": [10.5, 10.5, 29.0], "elements": "O O O O Si O O Si Si Si O O Si O O O O Si Si O O O O O Si Si O Si O O O O O Si Si Si O Si Si Si Si O O O O O O Si O O O O O O O O O O Si Si Si O O Si O O Si O O O Si O O O O O Hf O O Hf O O O O Hf O O O O O O O Hf O Hf O Hf O O Hf O O Hf Hf Hf Hf O Hf Hf O O Hf O O Hf O O O O O O Hf Hf O Hf O O O O O Hf Hf Hf O O Hf O Hf O O Hf O O O Mg O O O Ge O Ge O O Ge O O O Mg O Ge O Ge O Ge O O", "tags": "1011010000011000100100010110010101111111100011011001010111101110100100012111122221221221111122111222111211122112121221212111211212122222122112221111111111111111111111", "positions_angstrom": [[2.441, 6.887, 10.25], [8.428, 9.501, 7.479], [1.087, 2.72, 9.755], [9.516, 0.333, 14.075], [6.46, 1.243, 6.003], [6.95, 6.577, 11.823], [7.334, 5.438, 5.72], [0.918, 10.482, 6.517], [5.293, 10.36, 8.248], [8.407, 6.592, 6.178], [3.147, 2.494, 6.086], [8.281, 4.397, 12.619], [6.526, 7.952, 11.067], [2.041, 4.934, 6.056], [6.105, 4.55, 7.97], [6.341, 0.931, 7.595], [5.065, 0.044, 9.841], [0.314, 2.493, 8.33], [7.405, 8.448, 8.175], [1.667, 9.942, 10.352], [0.814, 1.424, 7.239], [8.409, 8.034, 5.348], [5.873, 8.886, 7.786], [4.81, 5.37, 10.058], [0.693, 5.272, 6.924], [4.918, 9.723, 11.414], [5.129, 0.934, 11.9], [3.574, 0.929, 6.131], [9.287, 2.164, 8.723], [5.08, 2.642, 9.605], [3.861, 0.274, 7.607], [3.469, 9.551, 12.143], [2.281, 0.068, 5.619], [0.479, 9.444, 9.346], [0.53, 10.368, 13.867], [7.096, 5.45, 12.981], [5.157, 9.93, 17.645], [0.954, 6.574, 9.685], [8.861, 1.249, 10.002], [7.998, 2.812, 12.357], [1.926, 9.93, 11.964], [7.872, 6.982, 7.67], [10.147, 10.115, 5.568], [5.003, 0.852, 5.333], [6.411, 9.269, 12.063], [0.076, 7.924, 9.752], [0.218, 3.897, 7.588], [5.902, 1.629, 10.595], [2.713, 4.384, 10.936], [9.927, 5.966, 6.153], [1.153, 6.205, 8.151], [4.961, 8.14, 10.627], [7.592, 0.254, 5.342], [0.838, 9.056, 12.872], [3.555, 4.084, 8.097], [7.286, 0.952, 10.002], [3.746, 6.324, 12.406], [6.591, 2.822, 11.546], [1.168, 3.934, 10.858], [6.264, 4.364, 6.338], [3.486, 5.834, 10.885], [9.742, 10.404, 9.792], [0.691, 3.514, 12.345], [4.898, 4.13, 9.01], [9.095, 2.033, 11.437], [6.743, 2.852, 5.888], [3.355, 4.049, 6.471], [0.314, 5.269, 10.424], [0.94, 9.397, 7.721], [4.732, 4.597, 5.782], [8.635, 9.6, 5.87], [7.492, 8.293, 9.793], [4.699, 9.521, 21.852], [6.038, 0.792, 20.164], [1.535, 0.778, 12.885], [0.966, 1.06, 20.057], [10.479, 5.717, 19.563], [7.468, 0.775, 23.612], [2.17, 9.519, 21.646], [0.928, 2.522, 23.234], [7.468, 7.777, 23.623], [7.181, 8.941, 18.714], [7.468, 4.27, 23.618], [5.025, 4.275, 23.66], [0.542, 3.786, 16.547], [5.024, 7.769, 23.663], [4.703, 2.524, 21.847], [7.436, 6.38, 17.584], [6.63, 0.799, 16.122], [8.884, 4.386, 20.068], [3.814, 3.857, 19.888], [2.681, 8.466, 16.763], [6.173, 2.522, 23.24], [9.946, 9.521, 21.855], [4.604, 1.167, 16.632], [4.337, 6.15, 15.155], [7.802, 4.312, 17.556], [5.026, 0.774, 23.663], [7.419, 6.03, 21.662], [6.172, 9.521, 23.244], [7.736, 2.614, 18.678], [5.552, 7.69, 20.247], [8.487, 1.341, 15.423], [0.923, 6.022, 23.236], [2.218, 2.56, 19.25], [5.328, 9.572, 19.623], [0.814, 2.408, 15.042], [3.585, 7.772, 22.131], [6.167, 6.023, 23.244], [3.202, 8.656, 19.538], [1.529, 6.6, 18.727], [8.832, 7.773, 22.145], [6.243, 4.765, 19.23], [7.418, 9.523, 21.658], [7.076, 6.74, 19.55], [4.702, 6.024, 21.844], [10.28, 4.276, 23.665], [8.888, 3.182, 16.202], [2.221, 7.775, 23.61], [8.919, 0.677, 20.076], [9.948, 6.025, 21.85], [4.402, 4.52, 17.954], [6.052, 2.674, 19.872], [2.669, 0.799, 17.409], [3.588, 4.273, 22.128], [5.996, 4.494, 16.602], [1.089, 4.93, 14.993], [2.175, 2.524, 21.646], [9.04, 7.402, 19.921], [2.221, 4.269, 23.603], [6.167, 6.577, 15.899], [3.59, 0.772, 22.129], [8.836, 4.274, 22.143], [10.281, 0.773, 23.663], [9.95, 2.526, 21.851], [0.926, 9.519, 23.236], [0.87, 3.915, 19.886], [8.838, 0.773, 22.14], [2.221, 0.77, 23.6], [3.423, 0.65, 19.988], [9.678, 2.407, 19.557], [2.172, 6.028, 21.65], [10.279, 7.77, 23.667], [7.423, 2.528, 21.657], [9.137, 9.579, 18.913], [7.34, 6.146, 14.418], [0.358, 2.282, 17.968], [8.698, 10.276, 17.001], [1.936, 10.084, 19.84], [4.38, 1.723, 14.888], [1.708, 9.919, 16.921], [0.804, 9.514, 18.474], [6.544, 8.482, 15.877], [2.894, 7.492, 18.179], [4.325, 6.535, 17.908], [1.005, 10.038, 15.392], [9.836, 5.053, 17.747], [5.356, 2.306, 13.36], [2.52, 3.801, 17.506], [4.127, 5.251, 13.707], [3.219, 3.755, 13.655], [6.975, 9.699, 17.018], [4.973, 2.491, 18.093], [1.465, 3.588, 13.898], [7.537, 2.142, 13.787], [5.706, 4.543, 13.24]]}, "structure_after_r2SCAN": {"cell_angstrom": [10.5, 10.5, 29.0], "elements": "O O O O Si O O Si Si Si O O Si O O O O Si Si O O O O O Si Si O Si O O O O O Si Si Si O Si Si Si Si O O O O O O Si O O O O O O O O O O Si Si Si O O Si O O Si O O O Si O O O O O Hf O O Hf O O O O Hf O O O O O O O Hf O Hf O Hf O O Hf O O Hf Hf Hf Hf O Hf Hf O O Hf O O Hf O O O O O O Hf Hf O Hf O O O O O Hf Hf Hf O O Hf O Hf O O Hf O O O Mg O O O Ge O Ge O O Ge O O O Mg O Ge O Ge O Ge O O", "tags": "1011010000011000100100010110010101111111100011011001010111101110100100012111122221221221111122111222111211122112121221212111211212122222122112221111111111111111111111", "positions_angstrom": [[2.524, 6.877, 10.246], [8.428, 9.501, 7.479], [1.13, 2.713, 9.734], [9.891, 0.378, 14.049], [6.46, 1.243, 6.003], [7.22, 6.646, 11.782], [7.334, 5.438, 5.72], [0.918, 10.482, 6.517], [5.293, 10.36, 8.248], [8.407, 6.592, 6.178], [3.147, 2.494, 6.086], [8.549, 4.419, 12.428], [6.71, 7.999, 11.062], [2.041, 4.934, 6.056], [6.105, 4.55, 7.97], [6.341, 0.931, 7.595], [5.126, 0.056, 9.846], [0.314, 2.493, 8.33], [7.405, 8.448, 8.175], [1.797, 9.917, 10.311], [0.814, 1.424, 7.239], [8.409, 8.034, 5.348], [5.873, 8.886, 7.786], [4.887, 5.388, 10.045], [0.693, 5.272, 6.924], [5.087, 9.727, 11.404], [5.258, 0.935, 11.913], [3.574, 0.929, 6.131], [9.287, 2.164, 8.723], [5.147, 2.672, 9.663], [3.861, 0.274, 7.607], [3.654, 9.487, 12.121], [2.281, 0.068, 5.619], [0.563, 9.426, 9.348], [0.889, 10.374, 13.851], [7.438, 5.502, 12.892], [5.757, 9.912, 17.583], [1.026, 6.56, 9.695], [8.936, 1.213, 9.986], [8.205, 2.834, 12.305], [2.133, 9.896, 11.897], [7.872, 6.982, 7.67], [10.147, 10.115, 5.568], [5.003, 0.852, 5.333], [6.579, 9.3, 12.069], [0.168, 7.919, 9.804], [0.218, 3.897, 7.588], [6.003, 1.638, 10.597], [2.82, 4.373, 10.892], [9.927, 5.966, 6.153], [1.153, 6.205, 8.151], [5.148, 8.14, 10.63], [7.592, 0.254, 5.342], [1.089, 9.049, 12.87], [3.555, 4.084, 8.097], [7.362, 0.928, 10.008], [3.859, 6.308, 12.408], [6.747, 2.79, 11.58], [1.276, 3.912, 10.836], [6.264, 4.364, 6.338], [3.575, 5.833, 10.881], [9.845, 10.397, 9.79], [0.936, 3.452, 12.359], [4.898, 4.13, 9.01], [9.251, 1.999, 11.397], [6.743, 2.852, 5.888], [3.355, 4.049, 6.471], [0.414, 5.253, 10.459], [0.94, 9.397, 7.721], [4.732, 4.597, 5.782], [8.635, 9.6, 5.87], [7.625, 8.364, 9.773], [5.407, 9.561, 21.745], [6.749, 0.821, 20.056], [1.84, 0.77, 12.82], [1.667, 1.113, 19.95], [11.159, 5.764, 19.45], [8.176, 0.815, 23.505], [2.878, 9.559, 21.539], [1.636, 2.561, 23.127], [8.175, 7.817, 23.516], [7.825, 8.951, 18.621], [8.175, 4.31, 23.511], [5.732, 4.315, 23.553], [1.187, 3.838, 16.439], [5.732, 7.809, 23.556], [5.411, 2.563, 21.74], [8.053, 6.435, 17.468], [7.139, 0.829, 16.062], [9.563, 4.428, 19.968], [4.429, 3.971, 19.818], [3.234, 8.504, 16.62], [6.881, 2.562, 23.134], [10.654, 9.561, 21.748], [5.166, 1.187, 16.636], [4.808, 6.133, 15.118], [8.459, 4.394, 17.446], [5.734, 0.814, 23.556], [8.127, 6.07, 21.556], [6.879, 9.561, 23.137], [8.422, 2.666, 18.548], [6.206, 7.716, 20.168], [8.938, 1.464, 15.34], [1.63, 6.062, 23.13], [2.901, 2.63, 19.169], [6.0, 9.603, 19.546], [1.372, 2.386, 15.005], [4.292, 7.811, 22.025], [6.875, 6.062, 23.137], [3.857, 8.706, 19.399], [2.246, 6.594, 18.61], [9.54, 7.813, 22.038], [6.906, 4.806, 19.158], [8.125, 9.563, 21.552], [7.737, 6.791, 19.442], [5.41, 6.064, 21.737], [10.988, 4.315, 23.558], [9.494, 3.287, 16.081], [2.929, 7.815, 23.503], [9.605, 0.726, 19.974], [10.656, 6.065, 21.744], [5.037, 4.582, 17.897], [6.787, 2.693, 19.756], [3.241, 0.755, 17.409], [4.296, 4.313, 22.022], [6.612, 4.536, 16.546], [1.729, 4.912, 14.84], [2.882, 2.564, 21.539], [9.722, 7.428, 19.815], [2.929, 4.308, 23.496], [6.667, 6.604, 15.826], [4.297, 0.812, 22.022], [9.543, 4.314, 22.036], [10.989, 0.813, 23.556], [10.658, 2.565, 21.744], [1.634, 9.559, 23.129], [1.535, 3.956, 19.792], [9.546, 0.813, 22.034], [2.929, 0.81, 23.493], [4.139, 0.681, 19.9], [10.362, 2.451, 19.444], [2.879, 6.068, 21.543], [10.986, 7.81, 23.56], [8.131, 2.567, 21.55], [9.764, 9.638, 18.788], [7.802, 6.147, 14.329], [1.006, 2.338, 17.858], [9.247, 10.368, 16.925], [2.633, 10.144, 19.704], [4.815, 1.803, 14.951], [2.235, 9.937, 16.834], [1.41, 9.522, 18.423], [7.127, 8.493, 15.798], [3.556, 7.553, 18.033], [5.011, 6.619, 17.765], [1.419, 10.065, 15.365], [10.5, 5.114, 17.652], [5.51, 2.405, 13.288], [3.175, 3.84, 17.412], [4.46, 5.286, 13.66], [3.7, 3.679, 13.469], [7.56, 9.722, 16.921], [5.579, 2.542, 18.065], [1.944, 3.503, 13.77], [7.895, 2.253, 13.799], [6.044, 4.646, 13.165]]}, "run_times": ["melt and quench of 2 cells with the learned potential PET-MAD, 64 runs (166 atoms): 1,960 to 6,501 s each on 4 vCPUs (AMD EPYC, Intel Xeon).", "r²SCAN relaxation, 128 runs (166 atoms): 92 to 930 s each on 16 vCPUs (AMD EPYC, Intel Xeon).", "HSE06 single point, 4 runs (166 atoms): 463 to 975 s each on 16 vCPUs (AMD EPYC, Intel Xeon)."]}